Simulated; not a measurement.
{"formula": "Cr5P3", "space_group": "P6_3/mcm", "property": "orbital make-up of the electronic states", "method": {"name": "r²SCAN, with Löwdin's projections of the states", "program": "our DFT code", "known_error": "In our tests on 61 crystals, our DFT code and VASP agreed within 0.05 eV on a centre and 1 point on a share nine times in ten, but another choice of orbitals often changes a share by 10 to 60% of itself, and typically moves a centre by 0.1 eV, or by 0.3 for an early metal's d and 0.7 for a metal's p."}, "notes": ["Our DFT code projects the states on free atoms' orbitals, made orthogonal by Löwdin's method, and our own script averages over energy, so counts and shares are approximate.", "A shell's centre is the mean energy of the middle 80% of its filled states, over all its element's atoms, and its marks are the means around their 10% and 90% points. Its count includes its share of the bonds, so a formally empty shell has one too.", "Energies are from the Fermi level, and states are counted down to −17 eV. A shell may have gaps between its marks, so its centre is a mean and needn't be a level. Weight in a distant band can pull a mark far out, and the centre too.", "Densities of states are of both spins, and are converged to about 5%, except beside narrow peaks and in dips. Those at the Fermi level are averaged over about 0.1 eV, so beside a steep edge they take in its tail.", "The rest of the states lies in shells that aren't named, such as most elements' outer s, or in no orbital, as between the atoms. Most metals' empty p shells aren't projected on, so their neighbours' counts and shares take in part of that weight.", "The remaining notes are on the crystal's structure and ground state.", "r²SCAN puts the magnetic metals Cr, Fe and Co too low in energy beside many of their compounds, so one that has been made can seem unstable, most of all where that element is among its competing phases.", "r²SCAN can give a metal moments that are too large, or that the real one lacks, and can choose the wrong order."], "caution": "The crystal's structure or ground state is in some doubt; see the notes after the results.", "structure": {"cell": {"a": 6.751, "c": 4.824}, "sites": [["Cr", "4d", "1/3", "2/3", 0], ["Cr", "6g", 0.2511, 0, 0.25], ["P", "6g", 0.6113, 0, 0.25]], "relaxed_in": "r²SCAN", "starting_structure": "a calculated one from the Alexandria database"}, "values": {"filled_shells": {"Cr 3d": {"electrons_per_atom": 5.3, "centre_eV": -2.54, "lower_mark_eV": -6.4, "upper_mark_eV": -0.6}, "P 3p": {"electrons_per_atom": 3.6, "centre_eV": -5.63, "lower_mark_eV": -7.8, "upper_mark_eV": -3.2}}, "states_at_the_fermi_level_per_eV_per_atom": 0.61, "mean_states_per_eV_per_atom_in_ranges_from_the_fermi_level": {"−1.5 to 0 eV": 0.77, "−0.3 to 0 eV": 0.57, "0 to 0.3 eV": 0.54, "0 to 1.5 eV": 0.92}, "shares_at_the_fermi_level_percent": {"Cr 3d": 89, "P 3p": 6, "the rest": 5}, "states_at_the_fermi_level_per_eV_per_atom_of_its_element": {"Cr 3d": 0.87, "P 3p": 0.094}}, "ground_state": {"method": "r²SCAN", "program": "our DFT code", "energy_above_hull_meV_per_atom": 103, "magnetic_order": "antiferromagnetic"}, "notes_on_the_results": {"notes": ["Within 1.5 eV of the Fermi level the density of states, per eV and atom and averaged over about 0.1 eV, is highest (1.27) at +1.00 eV. Within 1.5 eV of the Fermi level it is lowest (0.48) at +0.15 eV.", "The remaining notes are on the crystal's structure and ground state.", "In its magnetic order, a distortion strains the crystal by up to 0.4% and shifts atoms by up to 0.03 Å, which is averaged out in the structure that is given."]}, "run_times": {"this_property": ["Our DFT code, r²SCAN single point with density of states (32 atoms, 144 k-points, 840-point k-mesh for the density of states, spin-polarised): 2.9 min on 16 vCPUs (AMD EPYC)."]}}